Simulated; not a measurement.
{"formula": "Sr2CaBN3", "space_group": "P4/mmm", "property": "point defect", "of": {"defect": "Be on B's site"}, "method": {"name": "HSE06 supercell at one k-point, with the atoms held where r²SCAN left them after a search in PBEsol, and corrected for its size", "program": "VASP 6.6.1, with our DFT code for the band gap and the permittivities, and pydefect 0.10.1 for the correction"}, "notes": ["Charges from +1 to −1 were calculated, in a supercell of 56 atoms whose images lie 10.5 Å apart. There, at one mean-value k-point, away from Γ, VASP relaxed six defect structures with PBEsol, and then, with r²SCAN, the best at each charge that the defect held. A relaxation stops, often at its first step in the second functional, once it is predicted to gain under 4 meV more in the first or 8 meV in the second, and that gain is counted. One that runs out of steps may have up to 50 meV left. The size correction (after Kumagai and Oba) uses a static permittivity of 24 to 124 by axis.", "Only the nearest neighbours are listed, so longer bonds may be left out.", "A shallow level's depth isn't the hybrid's own, since the model takes its mass and permittivity from the study in r²SCAN.", "The remaining notes are on the crystal's structure and ground state.", "The gap in r²SCAN is typically 20 to 30% too narrow, by our tests."], "caution": "Some of these results are doubtful; see the notes after them.", "structure": {"cell": {"a": 3.716, "c": 8.379}, "sites": [["Sr", "2g", 0, 0, 0.2849], ["Ca", "1c", 0.5, 0.5, 0], ["B", "1d", 0.5, 0.5, 0.5], ["N", "1a", 0, 0, 0], ["N", "2h", 0.5, 0.5, 0.3392]], "relaxed_in": "r²SCAN", "starting_structure": "a calculated one, made by putting other elements into a structure from the Materials Project or the Crystallography Open Database and relaxing it with the learned potential PET-OMat"}, "values": {"host_band_gap_eV": 1.7, "stable_charges": [0, -1], "transition_levels": [{"charges": "0/-1", "above_valence_band_eV": 0.0, "below_conduction_band_eV": 1.7, "kind": "shallow acceptor"}]}, "ground_state": {"method": "r²SCAN", "program": "our DFT code", "energy_above_hull_meV_per_atom": 18, "magnetic_order": "none"}, "notes_on_the_results": {"notes": ["VASP then ran HSE06 on two of the defect's structures and on the perfect cell, with the atoms held. Those are the states that were stable in r²SCAN or might become so, and the hybrid hasn't tested any other charge. The valence-band top is the perfect cell's highest level, moved by r²SCAN's step from its k-point to the true top, and the gap of 1.7 eV is HSE06's by our DFT code.", "As the Fermi level rises through the gap, the defect's charge goes from 0 to −1. (0/−1) is shallow: no deeper state of its hole was found, and a hydrogen-like model with a calculated band mass of 0.95 free-electron masses binds it by under 0.01 eV. No positive state was found to be stable in the gap.", "Counting from the valence-band top, the study from r²SCAN's energies, in the same gap, has (0/−1) shallow, under 0.01 eV from the valence-band top by a hydrogen-like model.", "At a charge of −1, it has 2 N at 1.52 Å, where B had 2 N at 1.35 Å.", "In HSE06 some of the charge is in a band at a charge of 0, so that state is left out.", "These further numbers aren't settled. A state at a charge of 0 isn't counted, since some of the charge is in a band. If it is counted, then by HSE06's own states, at 0 and −1, (0/−1) lies 0.08 eV above the valence-band top. The energy of so spread a hole depends on the cell. At its one k-point, the perfect crystal's highest filled level lies 0.13 eV below the valence-band top, and the hole gains up to 0.14 eV by exchange with itself."], "on_the_method": {"known_error": "Only two deep acceptors' levels were checked, which were 0.06 and 0.13 eV deeper than measured."}}, "run_times": {"this_property": ["Our DFT code, r²SCAN single point (7 atoms, 72 k-points): 5 s on 4 vCPUs (AMD EPYC).", "Our DFT code, HSE06 single point with band energies (7 atoms, 128 k-points, bands at 1 k-point): 24 s on 16 vCPUs (AMD EPYC).", "Our DFT code, r²SCAN single point with band energies (7 atoms, 216 k-points, bands at 4 k-points): 5 s on 4 vCPUs (AMD EPYC).", "Our DFT code, r²SCAN DFPT Γ-point phonons, permittivity and Born charges with their ground state (7 atoms, 196 k-points, further k-points of its own for the field's response): 16 s on 16 vCPUs (AMD EPYC).", "Our DFT code, r²SCAN DFPT Γ-point phonons with their ground state (7 atoms, 768 k-points): 27 s on 16 vCPUs (AMD EPYC).", "pydefect, finite-size charge corrections, 6 runs: 2 to 3 s each on 4 vCPUs, summing to 15 s.", "Its runs, timed or not, include those on the perfect crystal, and the semilocal search for the defect's structures."]}}